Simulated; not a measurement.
{"formula": "Ti5NbSb2", "space_group": "P-4m2", "property": "Mössbauer parameters", "of": {"nucleus": "121Sb"}, "method": {"name": "r²SCAN", "program": "dft", "known_error": "In our tests its isomer shifts missed 16 measured ones by 0.5 mm/s on average, and its quadrupole couplings missed 83 measured ones of various elements, three of them Sb's, by 10% in the median."}, "notes": ["The parameters are for atoms at rest. Velocities are for the γ ray of 37.13 keV. The coupling is eQVzz, for the ground level's tabulated quadrupole moment Q of −543 mb (Stone, IAEA, INDC(NDS)-0833, 2021).", "The hyperfine field rests on the calculated magnetic order, leaves out its orbital and dipolar parts, and isn't given as a value. At Sb in Pd₂MnSb it was 15% too large (Phys. Rev. C 13, OSTI 7362589).", "The isomer shift is against InSb, from the density at the nucleus by a straight line that is fitted to the measured shifts of 16 sites. In our tests that line put InSb itself at +0.47 mm/s, and not at zero. How well it ranks similar crystals hasn't been tested.", "Spin–orbit coupling is left out, which can move the gradients at and beside Sb. In our tests it moved some heavy elements' by next to nothing, and Bi's in Bi₂Se₃ by over half.", "The gradients are those of the magnetic state, whose order, uneven filling of the orbitals or slight distortion can give a site a gradient or an asymmetry that the structure's symmetry forbids.", "Where the asymmetry is near 1, the signs and Vzz's axis say little.", "The remaining notes are on the crystal's structure and ground state.", "r²SCAN can give a metal moments that are too large, or that the real one lacks, and can choose the wrong order."], "structure": {"cell": {"a": 5.242, "c": 5.225}, "sites": [["Ti", "1a", 0, 0, 0], ["Ti", "4k", 0.2476, 0.5, 0.2591], ["Nb", "1d", 0, 0, 0.5], ["Sb", "2g", 0, 0.5, 0.7568]], "relaxed_in": "r²SCAN", "starting_structure": "a calculated one from the Open Quantum Materials Database"}, "values": {"sites": {"Sb": {"isomer_shift_mm_per_s": 3.03, "quadrupole_coupling_mm_per_s": -0.31, "Vzz_1e21_V_per_m2": 0.71, "asymmetry": 0.89, "Vzz_axis": "at right angles to c", "contact_hyperfine_field_T": null}}}, "ground_state": {"method": "r²SCAN", "program": "dft", "energy_above_hull_meV_per_atom": 0, "magnetic_order": "ferromagnetic"}, "notes_on_the_results": {"notes": ["At Sb the calculation gives a contact hyperfine field of −24.8 T, counted as positive along the crystal's net spin moment.", "By Löwdin's projections, Sb's valence shell holds 1.46 s and 3.86 p electrons, of which the p orbital along the axis of Vzz holds 1.29 electrons, and the two across it 1.28 each on average. These counts move charge from anions to cations, so they compare only between sites with like neighbours, and to about 0.03 electron. In our tests an imbalance of under 0.2 electron followed the gradient poorly. In a few test crystals an s electron was worth about −19 mm/s of shift, and a p electron +1."]}, "run_times": {"this_property": ["r²SCAN single point with electric field gradients, 2 runs (8 atoms, spin-polarised): 64 s (1,296 k-points) and 90 s (2,662 k-points) on 16 vCPUs (AMD EPYC).", "r²SCAN single point (8 atoms, 600 k-points, spin-polarised): 1.9 min on 4 vCPUs (AMD EPYC).", "Together these used 49 vCPU-minutes."]}}